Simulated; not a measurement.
{"material": "amorphous Zr₃₈La₂₉Hf₁₉Nb₁₄ oxide", "family": "optical oxide films and glasses", "design": {"base": "Zr", "second": "Nb", "second_percent": 14, "third": "Hf", "third_percent": 19, "fourth": "La", "fourth_percent": 29}, "nominal_atomic_percent": {"Hf": 6.5, "La": 9.91, "Nb": 4.79, "O": 65.81, "Zr": 12.99}, "method": "One cell of this glass, which learned potentials quenched from the melt and DFT then relaxed. One cell's values scatter about the glass's. Springs kept the hot anions from pairing. So fast a quench leaves more disorder than a real glass has, and the composition may really crystallise or unmix. VASP then calculated the cells in r²SCAN+rVV10 at one k-point, without spin. A cell counts as relaxed if no force is over 0.15 eV/Å. A learned potential proposes how the ions follow a strain or a field, and directions in which it slides are pinned. That can leave one cell's modulus a fifth too high. The moduli are Voigt's averages, an upper bound. Neighbours are counted within 1.32 times the cation's usual distance to its three nearest anions, and their means are over the cations. The mean bond length averages each kind of bond's median. The formation energy is from the elements' crystals and molecules, whose runs had their own cutoff and k-meshes, with no correction. The electrons' responses are plain r²SCAN's. The spectrum is of independent electrons on a finer mesh, with the empty bands raised by HSE06's shift. Tauc's line is fitted where α is 30,000 to 200,000 per cm, and no gap is given where it ends well below the cells' lowest transitions. The index is at 633 nm, from ε∞ in a finite field, with that spectrum's dispersion.", "check_against_measurements": {"summary": "Against measurements on dense films and bulk glasses of oxides and oxynitrides, this method's mean error, and its root-mean-square error in a change, were: density 1% low and 5% (45 cases); Young's modulus 18% low and 21% (29 cases); index 1% high and 3% (34 cases); dielectric constant κ 3% low and 37% (76 cases); Tauc gap 13% low and 23% (31 cases, and 1 with no value). Over amorphous materials of all sorts, they were 1% high and 2% for 50 bond lengths, and 1% high and 13% for 53 coordination numbers. No formation energy or thermal conductivity was compared.", "properties": {"density": {"bar": "met", "least_change_taken_as_resolved": "12%"}, "Young's modulus": {"bar": "missed, with an error in a change of 21% (23% among films), against a bar of 11% and 64% for predicting no change", "least_change_taken_as_resolved": "26%"}, "refractive index": {"bar": "missed, with an error in a change of 4.1% among films, against a bar of 3.5% and 19% for predicting no change", "least_change_taken_as_resolved": "7%"}, "dielectric constant κ": {"bar": "missed, with an error in a change of 37% (45% among films), against a bar of 15% and 90% for predicting no change", "least_change_taken_as_resolved": "57%"}, "Tauc gap": {"bar": "missed, with an error in a change of 23%, against a bar of 9% and 39% for predicting no change", "least_change_taken_as_resolved": "26%"}, "mean bond length": {"bar": "missed, with an error in a change of 2.7% among films, against a bar of 2% and 22% for predicting no change", "least_change_taken_as_resolved": "4%"}, "mean coordination number": {"bar": "missed, with an error in a change of 13% (15% among films), against a bar of 10% and 69% for predicting no change", "least_change_taken_as_resolved": "17%"}}}, "known_limit": "In the comparison with measurements, five of nine films with much La or Zr had a calculated κ of 1.6 to 1.8 times the measured one, though two of LaLuO₃ had a third too little. So a rise in κ that comes from adding either may not be real.", "atoms_in_the_cell": {"Hf": 7, "La": 10, "Nb": 4, "O": 65, "Zr": 13}, "density_g_per_cm3": 6.536, "youngs_modulus_gpa": 135.228, "mean_coordination": 6.765, "mean_bond_length_angstrom": 2.257, "formation_energy_ev_per_atom": -3.653, "static_dielectric_constant": 21.223, "refractive_index": 2.14, "tauc_gap_ev": 4.447, "bulk_modulus_gpa": 136.466, "shear_modulus_gpa": 50.653, "electronic_dielectric_constant": 4.426, "hse06_gap_between_levels_at_gamma_ev": 4.592, "failures": [], "structure_from_the_learned_potential": {"cubic_cell_side_angstrom": 11.021, "positions_angstrom": {"Hf": [[0.835, 6.904, 1.703], [2.895, 1.408, 8.332], [9.24, 6.553, 10.778], [5.793, 1.731, 6.359], [8.882, 0.689, 6.02], [5.249, 2.051, 2.984], [0.737, 9.442, 7.399]], "La": [[2.681, 7.102, 4.836], [6.008, 8.491, 0.484], [0.96, 4.126, 9.894], [5.769, 9.642, 4.315], [8.005, 4.247, 8.335], [9.975, 6.499, 6.466], [0.09, 9.748, 0.095], [8.268, 3.684, 4.295], [4.545, 9.272, 8.039], [0.658, 1.985, 2.789]], "Nb": [[3.399, 3.822, 5.142], [6.495, 0.986, 9.473], [10.157, 1.248, 8.883], [6.36, 4.829, 1.349]], "O": [[8.245, 2.056, 9.475], [8.806, 8.672, 10.561], [5.368, 1.347, 10.766], [8.791, 10.962, 8.077], [10.76, 4.661, 7.781], [3.981, 0.65, 2.132], [9.671, 4.488, 10.851], [6.656, 0.64, 3.22], [1.949, 3.079, 1.006], [2.079, 8.415, 8.521], [4.498, 0.81, 4.945], [4.704, 3.329, 1.409], [7.3, 5.422, 2.981], [9.42, 1.934, 2.197], [4.51, 5.129, 6.346], [1.242, 8.355, 3.082], [4.791, 5.869, 1.257], [3.838, 2.75, 6.896], [6.779, 7.51, 4.608], [9.576, 7.808, 4.366], [5.997, 5.546, 8.347], [5.527, 3.098, 4.714], [10.019, 8.548, 7.746], [10.498, 1.896, 10.614], [4.502, 7.931, 6.133], [2.047, 8.496, 0.712], [3.147, 2.944, 3.403], [9.768, 2.244, 7.35], [1.924, 4.757, 5.783], [3.906, 5.266, 3.884], [6.767, 8.149, 7.531], [6.534, 10.066, 9.495], [8.663, 6.587, 8.867], [6.086, 2.755, 8.286], [2.996, 0.273, 9.904], [0.836, 8.218, 5.785], [0.195, 7.098, 10.587], [4.394, 7.941, 9.936], [7.062, 3.072, 2.127], [10.178, 10.039, 2.184], [2.131, 5.733, 0.492], [2.866, 5.516, 8.912], [7.083, 4.104, 10.799], [7.391, 6.591, 0.806], [6.854, 0.004, 6.106], [7.864, 0.636, 0.434], [10.06, 2.077, 4.873], [5.001, 0.604, 8.054], [7.81, 5.395, 6.183], [7.667, 2.397, 6.106], [3.296, 9.55, 4.326], [9.86, 6.812, 1.832], [1.794, 2.211, 5.347], [1.289, 10.956, 3.68], [0.218, 10.707, 9.003], [7.425, 9.085, 2.382], [10.291, 4.66, 5.039], [10.888, 10.688, 6.008], [2.517, 10.721, 7.087], [1.511, 5.563, 2.958], [1.004, 2.159, 8.324], [1.665, 0.289, 1.147], [3.352, 2.925, 9.612], [8.924, 10.577, 4.339], [4.546, 8.964, 2.121]], "Zr": [[8.142, 7.301, 3.051], [8.371, 0.008, 2.304], [10.732, 9.494, 4.224], [3.162, 4.668, 1.992], [8.579, 2.663, 0.469], [4.441, 4.357, 8.277], [3.264, 1.572, 0.418], [2.739, 9.815, 2.289], [2.596, 0.297, 5.174], [0.193, 3.33, 6.196], [8.261, 8.893, 8.638], [6.112, 6.566, 6.378], [2.577, 7.207, 10.035]]}}, "structure_relaxed_by_dft": {"cubic_cell_side_angstrom": 10.998, "positions_angstrom": {"Hf": [[0.827, 6.882, 1.71], [2.91, 1.398, 8.321], [9.215, 6.552, 10.768], [5.79, 1.726, 6.355], [8.863, 0.678, 6.013], [5.237, 2.041, 2.987], [0.743, 9.426, 7.381]], "La": [[2.68, 7.081, 4.843], [5.99, 8.472, 0.471], [0.96, 4.111, 9.867], [5.749, 9.616, 4.304], [7.999, 4.254, 8.306], [9.96, 6.501, 6.441], [0.104, 9.709, 0.082], [8.246, 3.656, 4.28], [4.54, 9.254, 8.022], [0.638, 1.962, 2.763]], "Nb": [[3.402, 3.803, 5.13], [6.503, 0.978, 9.474], [10.144, 1.254, 8.864], [6.323, 4.81, 1.352]], "O": [[8.241, 2.071, 9.443], [8.796, 8.658, 10.563], [5.361, 1.354, 10.755], [8.76, 10.948, 8.075], [10.722, 4.649, 7.757], [3.982, 0.64, 2.13], [9.645, 4.491, 10.8], [6.651, 0.644, 3.217], [1.94, 3.067, 1.014], [2.065, 8.388, 8.504], [4.494, 0.828, 4.93], [4.703, 3.331, 1.412], [7.26, 5.402, 2.976], [9.377, 1.947, 2.196], [4.503, 5.113, 6.336], [1.247, 8.322, 3.09], [4.758, 5.863, 1.244], [3.83, 2.734, 6.892], [6.752, 7.491, 4.583], [9.541, 7.8, 4.356], [5.98, 5.553, 8.329], [5.523, 3.102, 4.714], [9.995, 8.544, 7.726], [10.474, 1.913, 10.601], [4.49, 7.916, 6.114], [2.056, 8.464, 0.724], [3.15, 2.919, 3.395], [9.77, 2.231, 7.319], [1.933, 4.763, 5.771], [3.899, 5.253, 3.871], [6.751, 8.136, 7.5], [6.521, 10.028, 9.491], [8.631, 6.599, 8.855], [6.074, 2.756, 8.275], [3.018, 0.24, 9.884], [0.825, 8.198, 5.776], [0.194, 7.088, 10.578], [4.388, 7.919, 9.907], [7.034, 3.058, 2.12], [10.169, 10.027, 2.166], [2.113, 5.711, 0.491], [2.845, 5.492, 8.89], [7.058, 4.104, 10.772], [7.368, 6.577, 0.811], [6.838, 10.99, 6.102], [7.836, 0.651, 0.407], [10.054, 2.07, 4.857], [4.992, 0.607, 8.045], [7.799, 5.385, 6.152], [7.663, 2.388, 6.108], [3.295, 9.536, 4.334], [9.831, 6.781, 1.833], [1.804, 2.222, 5.335], [1.284, 10.927, 3.675], [0.209, 10.677, 8.984], [7.413, 9.075, 2.368], [10.271, 4.662, 5.002], [10.85, 10.666, 5.997], [2.502, 10.707, 7.073], [1.496, 5.533, 2.958], [1.009, 2.14, 8.323], [1.666, 0.279, 1.136], [3.344, 2.909, 9.608], [8.905, 10.566, 4.317], [4.54, 8.951, 2.119]], "Zr": [[8.107, 7.28, 3.034], [8.35, 0.01, 2.291], [10.706, 9.47, 4.21], [3.141, 4.65, 1.985], [8.56, 2.682, 0.46], [4.433, 4.349, 8.27], [3.258, 1.555, 0.413], [2.735, 9.786, 2.288], [2.594, 0.306, 5.156], [0.195, 3.339, 6.162], [8.238, 8.854, 8.629], [6.095, 6.549, 6.356], [2.574, 7.186, 10.017]]}}, "run_times": ["melt and quench on the learned potential PET-MAD-S 1.6 (with VASP's single points, to correct its pressure), 6 runs (97 to 103 atoms): 4,197 to 6,895 s each on 4 vCPUs (AMD EPYC, Intel Xeon).", "r²SCAN+rVV10 relaxation in VASP, 6 runs (97 to 103 atoms): 383 to 1,221 s each on 16 vCPUs (AMD EPYC, Intel Xeon).", "r²SCAN response to a field in VASP, 4 runs (97 to 103 atoms): 2,006 to 5,385 s each on 16 vCPUs (AMD EPYC, Intel Xeon).", "r²SCAN+rVV10 force constants in VASP, 4 runs (97 to 103 atoms): 628 to 1,147 s each on 16 vCPUs (AMD EPYC, Intel Xeon).", "r²SCAN+rVV10 elastic constants in VASP, 6 runs (97 to 103 atoms): 1,454 to 3,509 s each on 16 vCPUs (AMD EPYC, Intel Xeon).", "HSE06 levels in VASP, 4 runs (97 to 103 atoms): 402 to 541 s each on 16 vCPUs (AMD EPYC, Intel Xeon).", "r²SCAN optical spectrum in VASP, 4 runs (97 to 103 atoms): 783 to 1,644 s each on 16 vCPUs (AMD EPYC, Intel Xeon).", "r²SCAN response to a field in VASP (again, by damped steps, as the Born charges had missed their sum rule) (103 atoms): 3,562 s on 16 vCPUs (Intel Xeon)."]}